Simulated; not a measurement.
{"title": "On LaF₃(0001), one La atom takes 3 Br in exchange for the surface's halide", "sort": "ligand exchange", "process": "A model of a step in thermal atomic layer etching. Materials and reagents are varied systematically, so this pair needn't be a known or workable etch.", "surface": "LaF₃(0001). The reacting atom is one of the top La atoms, chosen for its low coordination. It starts with 9 F as neighbours, of which no F is terminal.", "notation": "Each energy is that of its equation's right side less the left, so it's negative where energy is released. What isn't in square brackets is a gas.", "series": [{"series": "On fluorides and fluorinated surfaces, a metal atom takes 3 Br in exchange for the surface's halide", "what_changes": "the surface", "here": "LaF₃(0001)"}, {"series": "On LaF₃(0001), one La atom takes 3 of an anionic ligand in exchange for the surface's halide", "what_changes": "the ligand", "here": "Br"}, {"series": "On LaF₃(0001), one La atom takes one Br after another", "what_changes": "their number", "here": 3}, {"series": "On fluorides and fluorinated surfaces, a metal atom takes as many Br as its valence", "what_changes": "the surface", "here": "LaF₃(0001)"}], "method": {"slab": "The slab was cut from the crystal, at r²SCAN+rVV10's lattice, as a stoichiometric and nonpolar one whose ending the learned potential PET-MAD chose. Both its sides were relaxed in r²SCAN+rVV10 before its lowest atoms were held. For this record DFT relaxed all but the 24 held atoms of the slab's 108 (La₂₇F₈₁), in a periodic cell of 12.39 by 12.39 Å at 60° (1.33 nm²) that is 30 Å high.", "dft": "Plane-wave PAW DFT in our DFT code, with a cutoff of 570 eV (around which the plane waves fade out), the Γ point alone, Gaussian smearing of 0.02 eV and a dipole correction. Each gas is one molecule in a box, at the same cutoff. Structures were converged on r²SCAN+rVV10's own forces, to 0.03 eV/Å unless a doubt says otherwise, by our optimiser, in which a learned potential only chooses the next point. Each energy is then a single point with a search for lower electronic states, magnetic ones included. The values in HSE06-D3(BJ), rev-vdW-DF2, RPBE and ωB97M-V are such single points on r²SCAN+rVV10's structures, and not those methods' own minima or saddles. RPBE has no dispersion term, so can put a state that dispersion binds, as it does a large adsorbed molecule, far too high. VASP 6.6.1 repeated r²SCAN+rVV10's single points, with its own PAW datasets and a cutoff of 600 eV.", "search": "Each changed surface was searched with the potential PET-MAD-S 1.6, learned from r²SCAN without spin, with D3(BJ) added, in 432 to 480 relaxations from random starts, short hot dynamics, ligands placed anew and hops of anions. Only forms in which every ligand is whole and bonded to the reacting atom, and no other metal atom has moved by over 1.6 Å, were counted. Those counts include a deeper search, from new starts and with more moves of anions, for the surface with 2 Br on its La atom and 2 F fewer, the surface with 3 Br on its La atom and 3 F fewer and the surface without its La atom and 3 F. The vacancy was also searched without the limit on moves, which gained 0.1 eV at most. Molecules' shapes and spins were searched with the learned potential OrbMol-v2. DFT relaxed the lowest one or few of each, and its own lowest is given. A lower form may exist.", "crystal": "The bulk crystal is LaF₃ in the space group P-3c1, relaxed in r²SCAN+rVV10, with a 4×4×3 mesh of k-points."}, "known_errors": ["This sort missed our check against the temperatures at which chlorosilanes and TiCl₄ begin to etch fluoride powders, which tests only an order. Over 17 cases, the energy of an atom's whole removal from one flat face in r²SCAN+rVV10 put 28 of 38 like pairs (74%) in the measured order, where the mark was 75% and chance gives 50%. Those cases rest on seven slabs, and no other ligand or sort of surface was tested.", "A search with twice the effort and another seed led DFT to a form of one of the changed surfaces over 0.1 eV lower in 11 of 46 repeated cases (by up to 1.33 eV). Those repeats were made without any deeper search. On halides, slabs with 1.5 to 2.1 times the atoms changed 12 cases' energies by 0.076 eV on average (2.1% of their mean size), and by at most 0.22. VASP, on the same structures and where it found the same total moments, changed 26 cases' energies by 0.035 eV on average (1.3% of their mean size), and by at most 0.18. A finer k-mesh changed 24 cases' energies by 0.007 eV on average (0.2% of their mean size), and by at most 0.08.", "With two or more ligands on the atom, one search alone can miss a far lower form. ", "Molecules and crystals passed our check of the changes between like cases, against measured or tabulated enthalpies, which include the vibrations that these energies lack. r²SCAN+rVV10's mean errors, with their shares of the enthalpies' mean size, were 0.17 eV (5%) for 19 sublimations of halides, 0.10 eV (9%) for 13 gaseous dimers and adducts, 0.31 eV (33%) for 9 gas reactions that each exchange two to four F for Cl (half of it from InF₃ alone) and 0.33 eV (35%) for 4 reactions that form gaseous acetylacetonates. In the first two groups its values mostly lie above the enthalpies. On r²SCAN+rVV10's structures the four shares were 4, 8, 50 and 52% in HSE06-D3(BJ); 11, 10, 39 and 46% in rev-vdW-DF2; 43, 42, 41 and 53% in RPBE; 4, 5, 35 and 24% in ωB97M-V.", "Energies are electronic ones, extrapolated to no smearing, with no zero-point, thermal or entropy terms and no spin–orbit coupling. They hold for this slab and coverage, and the slab's size wasn't varied for this case.", "These are differences between minima. No barrier was calculated, nor any decomposition of the ligands, and each gas is the one written molecule, though some would condense or form larger ones."], "values": [{"quantity": "energy to take up the last ligand from its acid", "definition": "[the surface with 2 Br on its La atom and 2 F fewer] + HBr → [the surface with 3 Br on its La atom and 3 F fewer] + HF", "eV": {"r²SCAN+rVV10": -0.18, "HSE06-D3(BJ)": -0.38, "rev-vdW-DF2": -0.09, "RPBE": 0.15, "ωB97M-V": -0.22, "r²SCAN+rVV10 in VASP": -0.16}, "agreement": "The 4 methods with dispersion agree on the sign, and span 0.29 eV, or 161% of r²SCAN+rVV10's value. RPBE, without dispersion, has the opposite sign to r²SCAN+rVV10."}, {"quantity": "energy for the atom to leave with its ligands", "definition": "[the surface with 3 Br on its La atom and 3 F fewer] → [the surface without its La atom and 3 F] + LaBr₃", "eV": {"r²SCAN+rVV10": 6.89, "HSE06-D3(BJ)": 6.82, "rev-vdW-DF2": 5.91, "RPBE": 2.97, "ωB97M-V": 7.27, "r²SCAN+rVV10 in VASP": 6.84}, "agreement": "The 4 methods with dispersion agree on the sign, and span 1.36 eV, or 20% of r²SCAN+rVV10's value. RPBE, without dispersion, has the same sign as r²SCAN+rVV10."}, {"quantity": "energy for the atom to leave as its plain halide", "definition": "[the starting surface] → [the surface without its La atom and 3 F] + LaF₃", "eV": {"r²SCAN+rVV10": 6.3, "HSE06-D3(BJ)": 5.88, "rev-vdW-DF2": 5.32, "RPBE": 3.04, "ωB97M-V": 6.5, "r²SCAN+rVV10 in VASP": 6.26}, "agreement": "The 4 methods with dispersion agree on the sign, and span 1.18 eV, or 19% of r²SCAN+rVV10's value. RPBE, without dispersion, has the same sign as r²SCAN+rVV10."}, {"quantity": "energy of the whole removal from this site", "definition": "[the starting surface] + 3 HBr → [the surface without its La atom and 3 F] + LaBr₃ + 3 HF", "eV": {"r²SCAN+rVV10": 6.27, "HSE06-D3(BJ)": 5.6, "rev-vdW-DF2": 5.55, "RPBE": 3.24, "ωB97M-V": 6.48, "r²SCAN+rVV10 in VASP": 6.26}, "agreement": "The 4 methods with dispersion agree on the sign, and span 0.93 eV, or 15% of r²SCAN+rVV10's value. RPBE, without dispersion, has the same sign as r²SCAN+rVV10."}, {"quantity": "energy of the whole removal from the bulk crystal", "definition": "[one La atom's share of the bulk crystal] + 3 HBr → LaBr₃ + 3 HF", "eV": {"r²SCAN+rVV10": 4.54, "HSE06-D3(BJ)": 4.13, "rev-vdW-DF2": 4.16, "RPBE": 2.57, "ωB97M-V": 4.71}, "agreement": "The 4 methods with dispersion agree on the sign, and span 0.58 eV, or 13% of r²SCAN+rVV10's value. RPBE, without dispersion, has the same sign as r²SCAN+rVV10."}, {"quantity": "energy to take up the last ligand from another reagent", "definition": "[the surface with 2 Br on its La atom and 2 F fewer] + SiBr₄ → [the surface with 3 Br on its La atom and 3 F fewer] + SiFBr₃", "eV": {"r²SCAN+rVV10": -0.72, "HSE06-D3(BJ)": -0.78, "rev-vdW-DF2": -0.57, "RPBE": -0.3, "ωB97M-V": -0.76, "r²SCAN+rVV10 in VASP": -0.7}, "agreement": "The 4 methods with dispersion agree on the sign, and span 0.21 eV, or 29% of r²SCAN+rVV10's value. RPBE, without dispersion, has the same sign as r²SCAN+rVV10."}, {"quantity": "energy of the whole removal from this site by that reagent", "definition": "[the starting surface] + 3 SiBr₄ → [the surface without its La atom and 3 F] + LaBr₃ + 3 SiFBr₃", "eV": {"r²SCAN+rVV10": 4.62, "HSE06-D3(BJ)": 4.39, "rev-vdW-DF2": 4.11, "RPBE": 1.87, "ωB97M-V": 4.87, "r²SCAN+rVV10 in VASP": 4.66}, "agreement": "The 4 methods with dispersion agree on the sign, and span 0.76 eV, or 16% of r²SCAN+rVV10's value. RPBE, without dispersion, has the same sign as r²SCAN+rVV10."}], "states": {"about": "All of these are r²SCAN+rVV10's, unless a key names another method. An atom's number is its place in the cell, and a bonded neighbour is any atom within about 1.3 times the sum of the covalent radii. A slab's gap and edges are those of the whole thin slab at its k-points, surface states and underside included, so they aren't the material's own. Where a molecule has no bound empty level, its LUMO is a state of its box. The dipole is the whole cell's, and is positive where its positive end is on top. Numbers differ from state to state. Positions are those of the reacting atom, its ligands and their bonded neighbours, or of the atoms around a vacancy, with the vacuum along +z.", "each": [{"state": "the starting surface", "formula": "La₂₇F₈₁", "bonded_neighbours_Å": {"La27": "9 F at 2.37 to 2.97"}, "bonds_that_tie_it_to_the_surface_Å": {"La27": [2.37, 2.41, 2.42, 2.43, 2.48, 2.49, 2.51, 2.59, 2.97]}, "bader_charges_e": {"La27": 2.39}, "gap_eV": {"r²SCAN+rVV10": 6.93, "HSE06-D3(BJ)": 9.03}, "band_edges_from_the_vacuum_eV": {"r²SCAN+rVV10": {"highest_filled": -8.97, "lowest_empty": -2.04}, "HSE06-D3(BJ)": {"highest_filled": -10.04, "lowest_empty": -1.01}}, "dipole_e_Å": 0.01, "positions_Å": "La27 4.07 2.27 14.47; F65 6.55 1.16 13.26; F75 4.26 2.13 12.07; F83 3.93 4.47 13.26; F84 1.91 1.52 13.26; F85 4.13 0.00 13.67; F86 2.06 3.58 15.10; F87 6.19 3.58 14.66; F98 5.65 0.96 15.67; F99 2.54 0.83 15.67"}, {"state": "the surface with 2 Br on its La atom and 2 F fewer", "formula": "La₂₇Br₂F₇₉", "other_starts_relaxed_by_dft_lie_higher_by_eV": [0.0, 0.02, 0.09], "bonded_neighbours_Å": {"La27": "F83 2.40, F85 2.43, F75 2.43, F97 2.44, F96 2.44, F84 2.49, F95 2.83, Br108 3.05, Br107 3.29"}, "bonds_that_tie_it_to_the_surface_Å": {"La27": [2.4, 2.43, 2.43, 2.44, 2.44, 2.49, 2.83]}, "ligands'_bonds_to_metal_atoms_Å": ["Br: Br107–La14 3.05, Br107–La15 3.21, Br107–La27 3.29", "Br: Br108–La7 3.26, Br108–La19 3.25, Br108–La27 3.05"], "rise_from_its_starting_place_Å": 0.01, "bader_charges_e": {"La27": 2.33, "Br107": -0.71, "Br108": -0.71, "sum over the ligands": -1.42}, "gap_eV": {"r²SCAN+rVV10": 5.05, "HSE06-D3(BJ)": 6.74}, "dipole_e_Å": -0.33}, {"state": "the surface with 3 Br on its La atom and 3 F fewer", "formula": "La₂₇Br₃F₇₈", "other_starts_relaxed_by_dft_lie_higher_by_eV": [0.0], "bonded_neighbours_Å": {"La27": "F85 2.41, F83 2.42, F75 2.43, F86 2.45, F87 2.47, F84 2.52, F65 3.03, Br108 3.06, Br106 3.25, Br107 3.27"}, "bonds_that_tie_it_to_the_surface_Å": {"La27": [2.41, 2.42, 2.43, 2.45, 2.47, 2.52, 3.03]}, "ligands'_bonds_to_metal_atoms_Å": ["Br: Br106–La14 3.06, Br106–La15 3.20, Br106–La27 3.25", "Br: Br107–La5 3.20, Br107–La22 3.04, Br107–La27 3.27", "Br: Br108–La7 3.19, Br108–La19 3.26, Br108–La27 3.06"], "rise_from_its_starting_place_Å": 0.01, "bader_charges_e": {"La27": 2.3, "Br106": -0.7, "Br107": -0.7, "Br108": -0.7, "sum over the ligands": -2.11}, "gap_eV": {"r²SCAN+rVV10": 5.06, "HSE06-D3(BJ)": 6.7}, "band_edges_from_the_vacuum_eV": {"r²SCAN+rVV10": {"highest_filled": -7.8, "lowest_empty": -2.74}, "HSE06-D3(BJ)": {"highest_filled": -8.32, "lowest_empty": -1.62}}, "dipole_e_Å": -0.48, "positions_Å": "La5 2.14 6.10 14.43; La7 6.06 -1.17 14.49; La14 2.13 -1.30 14.52; La15 -0.06 2.43 14.50; La19 8.33 2.28 14.50; La22 6.30 6.05 14.44; La27 4.04 2.49 14.49; F65 6.48 1.08 13.36; F75 4.31 2.21 12.09; F83 3.92 4.60 13.32; F84 2.00 1.60 13.32; F85 4.08 0.12 14.02; F86 1.98 3.73 14.91; F87 6.23 3.61 14.21; Br106 1.98 1.01 16.52; Br107 4.32 5.04 16.50; Br108 5.98 1.29 16.53"}, {"state": "HBr", "formula": "HBr", "bonded_neighbours_Å": {"H1": "Br2 1.42"}, "bader_charges_e": {"H1": 0.13, "Br2": -0.13}}, {"state": "HF", "formula": "HF", "bonded_neighbours_Å": {"H1": "F2 0.92"}, "bader_charges_e": {"H1": 0.72, "F2": -0.72}}, {"state": "the surface without its La atom and 3 F", "formula": "La₂₆F₇₈", "other_starts_relaxed_by_dft_lie_higher_by_eV": [0.05, 0.15], "bonded_neighbours_Å": {"F82": "La15 2.37, La26 2.47, La14 2.67", "F73": "La25 2.37, La26 2.58, La24 2.66", "F81": "La5 2.45, La24 2.46, La22 2.61", "F94": "La7 2.43, La19 2.55, La25 2.61", "F84": "La19 2.33, La22 2.37", "F83": "La7 2.31, La14 2.42", "F95": "La14 2.32, La15 2.37", "La15": "8 F at 2.37 to 2.96"}, "gap_eV": {"r²SCAN+rVV10": 6.39, "HSE06-D3(BJ)": 8.53}, "dipole_e_Å": 0.2, "positions_Å": "La15 0.14 2.26 14.46; F73 4.30 2.24 11.92; F81 4.04 4.77 13.41; F82 2.01 1.29 13.35; F83 4.10 -0.75 15.29; F84 -5.83 3.83 15.07; F94 6.53 1.07 13.49; F95 1.17 0.60 15.81"}, {"state": "LaBr₃", "formula": "LaBr₃", "bonded_neighbours_Å": {"La1": "Br4 2.73, Br3 2.73, Br2 2.73"}, "bader_charges_e": {"La1": 1.98, "Br2": -0.66, "Br3": -0.66, "Br4": -0.66}, "homo_lumo_gap_eV": {"r²SCAN+rVV10": 4.27, "HSE06-D3(BJ)": 4.94}, "positions_Å": "La1 8.39 8.43 8.43; Br2 6.13 8.00 6.96; Br3 9.91 6.24 9.02; Br4 9.73 10.76 7.95"}, {"state": "LaF₃", "formula": "LaF₃", "bonded_neighbours_Å": {"La1": "F2 2.10, F3 2.10, F4 2.10"}, "bader_charges_e": {"La1": 2.24, "F4": -0.75}}, {"state": "SiBr₄", "formula": "SiBr₄", "bonded_neighbours_Å": {"Si1": "Br4 2.19, Br3 2.19, Br5 2.19, Br2 2.19"}, "bader_charges_e": {"Si1": 2.72, "Br5": -0.68}}, {"state": "SiFBr₃", "formula": "SiBr₃F", "bonded_neighbours_Å": {"Si1": "F2 1.58, Br3 2.18, Br4 2.18, Br5 2.18"}, "bader_charges_e": {"Si1": 2.94, "F2": -0.86, "Br5": -0.69}}]}, "run_times": ["r²SCAN+rVV10 relaxation in our DFT code, with the learned potential PET-MAD choosing the steps, 13 runs (104 to 108 atoms): 36 to 155 s each on 16 vCPUs (AMD EPYC).", "r²SCAN+rVV10 single point in our DFT code, with a search for lower electronic states, 13 runs (104 to 108 atoms): 53 to 74 s each on 16 vCPUs (AMD EPYC).", "search for low forms with the learned potential PET-MAD and D3(BJ), 9 runs (104 to 108 atoms): 970 to 3,701 s each on 16 vCPUs (AMD EPYC, Intel Xeon).", "search for low forms with the learned potential PET-MAD and D3(BJ) (108 atoms): 1,878 s on 32 vCPUs (AMD EPYC).", "rev-vdW-DF2 single point in our DFT code, with a search for lower electronic states, 5 runs (104 to 108 atoms): 42 to 48 s each on 16 vCPUs (AMD EPYC).", "RPBE single point in our DFT code, with a search for lower electronic states, 5 runs (104 to 108 atoms): 34 to 45 s each on 16 vCPUs (AMD EPYC).", "HSE06-D3(BJ) single point in our DFT code, with a search for lower electronic states, 2 runs (104 to 108 atoms): 15 to 16 s each on one H100.", "ωB97M-V single point in our DFT code, with a search for lower electronic states, 5 runs (104 to 108 atoms): 33 to 40 s each on one H200.", "HSE06-D3(BJ) single point in our DFT code, with a search for lower electronic states, 3 runs (104 to 108 atoms): 16 to 20 s each on one H200.", "search for a molecule's low forms with the learned potential OrbMol-v2, 6 runs (2 to 5 atoms): 9 to 17 s each on 8 vCPUs (AMD EPYC, Intel Xeon).", "r²SCAN+rVV10 relaxation of a molecule in our DFT code, with the learned potential OrbMol-v2 choosing the steps, 6 runs (2 to 5 atoms): 12 to 30 s each on 16 vCPUs (AMD EPYC).", "r²SCAN+rVV10 single point of a molecule in our DFT code, with a search for lower electronic states, 6 runs (2 to 5 atoms): 30 to 38 s each on 8 vCPUs (AMD EPYC).", "rev-vdW-DF2 single point of a molecule in our DFT code, with a search for lower electronic states, 6 runs (2 to 5 atoms): 18 to 27 s each on 8 vCPUs (AMD EPYC).", "RPBE single point of a molecule in our DFT code, with a search for lower electronic states, 6 runs (2 to 5 atoms): 9 to 13 s each on 8 vCPUs (AMD EPYC).", "HSE06-D3(BJ) single point of a molecule in our DFT code, with a search for lower electronic states, 3 runs (2 to 4 atoms): 19 to 27 s each on 8 vCPUs (AMD EPYC).", "ωB97M-V single point of a molecule in our DFT code, with a search for lower electronic states, 3 runs (2 to 4 atoms): 59 to 84 s each on 8 vCPUs (AMD EPYC).", "HSE06-D3(BJ) single point of a molecule in our DFT code, with a search for lower electronic states, 3 runs (4 to 5 atoms): 11 to 12 s each on one H200.", "ωB97M-V single point of a molecule in our DFT code, with a search for lower electronic states, 2 runs (4 to 5 atoms): 15 to 17 s each on one H200.", "ωB97M-V single point of a molecule in our DFT code, with a search for lower electronic states (5 atoms): 17 s on one H100.", "r²SCAN+rVV10 single point of the bulk crystal in our DFT code, with a search for lower electronic states (24 atoms): 11 s on 16 vCPUs (AMD EPYC).", "rev-vdW-DF2 single point of the bulk crystal in our DFT code, with a search for lower electronic states (24 atoms): 9 s on 16 vCPUs (AMD EPYC).", "RPBE single point of the bulk crystal in our DFT code, with a search for lower electronic states (24 atoms): 9 s on 16 vCPUs (AMD EPYC).", "HSE06-D3(BJ) single point of the bulk crystal in our DFT code, with a search for lower electronic states (24 atoms): 364 s on 16 vCPUs (AMD EPYC).", "ωB97M-V single point of the bulk crystal in our DFT code, with a search for lower electronic states (24 atoms): 36 s on one H200."]}